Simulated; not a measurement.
{"formula": "LaV2Al20", "space_group": "Fd-3m", "property": "relaxed structure and ground state", "method": {"name": "revPBE+D3", "program": "dft", "in_general": "The crystal is relaxed with density functional theory in a plane-wave PAW code, using revPBE+D3, with spin. That is revPBE, a GGA functional, with the D3(BJ) correction for dispersion forces. DFT starts from a learned potential's guess (PET-MAD or PET-OMat) where that lies near the starting structure, and from the starting structure too where the guess goes far. A few collinear magnetic orders are tried wherever a moment survives, and the relaxation keeps the starting symmetry unless such an order lowers it. All this is at 0 K, for perfectly ordered crystals, without zero-point energy, spin–orbit coupling or a Hubbard U."}, "structure": {"origin_choice": 2, "cell": {"a": 14.302}, "sites": [["La", "8a", 0.125, 0.125, 0.125], ["V", "16d", 0.5, 0.5, 0.5], ["Al", "16c", 0, 0, 0], ["Al", "48f", 0.4874, 0.125, 0.125], ["Al", "96g", 0.0587, 0.0587, 0.3262]], "relaxed_in": "revPBE+D3", "starting_structure": "a measured one from the Crystallography Open Database", "before_relaxation": {"space_group": "Fd-3m", "origin_choice": 2, "cell": {"a": 14.623}, "sites": [["La", "8a", 0.125, 0.125, 0.125], ["V", "16d", 0.5, 0.5, 0.5], ["Al", "16c", 0, 0, 0], ["Al", "48f", 0.4871, 0.125, 0.125], ["Al", "96g", 0.0586, 0.0586, 0.3264]]}}, "values": {"volume_Å3_per_atom": 15.9, "density_g_per_cm3": 3.54, "formation_energy_eV_per_atom": -0.202, "band_gap_eV": 0.0, "magnetic_order": "none"}, "measured": ["Measured at 293 K: a = 14.623 Å (Kangas et al., Journal of Solid State Chemistry, 2012; COD 1562867). The relaxed volume is 6.4% smaller. In the measured cell, the relaxed fractional coordinates put every atom within 0.01 Å of its measured place."], "notes_on_the_results": {"notes": ["Relaxed LaV₂Al₂₀: space group Fd-3m, 46 atoms in the primitive cell, 15.90 Å³ per atom, 3.54 g/cm³", "Neighbours: La has 16 Al (4 at 3.10 and 12 at 3.17 Å). V has 12 Al (6 at 2.53 and 6 at 2.75 Å) [icosahedron]. Al1 has 12 Al at 3.06 Å and 2 La at 3.10 Å. Al2 has 2 V at 2.53 Å and 10 Al (2 at 2.67, 4 at 2.78 and 4 at 2.80 Å). Al3 has 10 Al at 2.67 to 3.06 Å, 1 V at 2.75 Å and 1 La at 3.17 Å.", "Formation energy: −0.202 eV per atom, from double hcp La (space group P6_3/mmc), bcc V (space group Im-3m) and fcc Al (space group Fm-3m).", "Magnetism: no moments. No lower state came from starting with parallel or opposed spins.", "Band gap (revPBE+D3): none, so it is a metal. The density of states at the Fermi level, averaged over about 0.1 eV, is 0.36 per eV per atom."]}, "run_times": {"this_calculation": ["The learned potential PET-OMat, first guess at the structure, which DFT may not use (46 atoms): 14 s on 4 vCPUs (AMD EPYC).", "revPBE+D3 single point, 2 runs (46 atoms): 8 s (4×4×4 k-mesh, light settings) and 19 s (16 k-points, spin-polarised) on 4 vCPUs (AMD EPYC).", "revPBE+D3 single point, 5 runs: from 6 s (46 atoms, 5×5×5 k-mesh) to 34 s (92 atoms, 32 k-points, spin-polarised, light settings) on 16 vCPUs, summing to 81 s.", "revPBE+D3 relaxation (46 atoms, 4×4×4 k-mesh, 5 steps): 14 s on 16 vCPUs (AMD EPYC).", "revPBE+D3 single point with band energies (46 atoms, 4×4×4 k-mesh, bands at 32 k-points): 12 s on 16 vCPUs (AMD EPYC).", "s-dftd3, D3 dispersion energies at several volumes (46 atoms): 2 s on 4 vCPUs (AMD EPYC).", "Together these used 31 vCPU-minutes."]}}